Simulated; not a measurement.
{"material": "amorphous SiO₂/largely crystalline HfO₂ with an oxide layer of 75% Ti and 25% Tb", "family": "dipole layers between amorphous silica and largely crystalline hafnia", "design": {"dopant": "Tb", "codopant": "Ti", "share": 75}, "added_cations_1e14_per_cm2": {"Tb": 1.81, "Ti": 5.44}, "method": "Learned potentials made this structure. NEP89 quenched the two films, and PET-MAD relaxed them, and then, with every mass set to 25 u, melted the middle of the stack at 5000 K, held it at 3200 K for 4.5 ps, cooled it to 1400 K in 9 ps and then to 100 K, and relaxed it. r²SCAN in our DFT code at 500 eV (PAW, Γ point, dipole correction) then relaxed it for up to 12 steps, towards 0.12 eV/Å. Atoms tagged 0 stayed where the potentials put them, and those tagged 2 moved as one body. The undoped stacks' and crystalline oxides' values were calculated beforehand in our DFT code, with the same PAW files. A threshold shift is the vacuum step of a blank, which is the same stack with a layer of HfO₂, less this stack's. The learned potential is poor for open 4f shells, so it melted Y in place of Tb, and only the DFT relaxation tells the two apart. There Tb is trivalent, with its 4f electrons held in the core, so their levels are left out of the gap.", "check_against_measurements": "This method missed its check: for six elements, differences between mean shifts were 0.32 V off, where 0.25 was allowed and predicting no change gives 0.44. That supports a large change's direction, and not its size. The other quantities are unchecked. No measured shift was compared for Tb. Measured with Ti alone, in other stacks: about +0.25 V for 1 nm of its oxide (Maeng et al., Applied Physics Letters 96, 082905, 2010).", "limits": "There is no silicon channel, gate metal or fixed charge, and the layer was put at the interface by hand. The potentials have no explicit long-range electrostatics. PET-MAD's energies favour large dipoles more than r²SCAN's do, so it probably exaggerates differences between layers. The slab's free faces can set its gap. The melt's height is fixed by an assumed volume for each oxide, which the added thickness mostly repeats.", "note": "This is one small glass. Its step scatters from glass to glass by 0.6 to 1.2 V, depending on the layer, so only the mean of many is a prediction. A state's shares are as our DFT code divides it among the atoms, and another division would give other shares.", "caution": "Some of these results are doubtful; see the notes after them.", "zero_of_the_shifts": "The blank only adds HfO₂ to HfO₂, which should shift nothing, yet its vacuum step lies 0.26 ± 0.05 V from that of the stack with no layer, for an unknown cause. So the zero of these shifts is unsure by about that much, and those from the blank were mostly more negative than the measured ones. This layer's mean shift is negative from the blank and positive from the stack with no layer, so the calculation doesn't show which way it moves a threshold.", "threshold_shift_of_all_cells_V": {"mean": -0.127, "standard_error": 0.06, "cells": 128, "mean_from_the_stack_with_no_layer": 0.138}, "r2SCAN": {"vacuum_step_hafnia_less_silica_eV": -2.265, "slab_gap_eV": 2.976, "highest_filled_state_shares": {"O": 0.94, "Si": 0.04, "Hf": 0.0, "Ti": 0.0, "Tb": 0.02}, "lowest_empty_state_shares": {"O": 0.24, "Si": 0.0, "Hf": 0.01, "Ti": 0.74, "Tb": 0.01}, "threshold_shift_V": 0.676, "largest_force_left_eV_per_angstrom": 0.09, "dopants": {"Tb": {"effective_coordination_number": 4.94, "oxygen_bond_angstrom": 2.225, "share_of_its_oxygens_on_Si": 0.36, "share_of_its_oxygens_on_Hf": 0.45}, "Ti": {"effective_coordination_number": 4.14, "oxygen_bond_angstrom": 1.838, "share_of_its_oxygens_on_Si": 0.4, "share_of_its_oxygens_on_Hf": 0.3}}, "Si_O_Si_bridges": 41, "oxygens_on_one_Si": 14, "O_O_bonds": 0}, "structure_from_the_learned_potentials": {"cell_angstrom": [10.5, 10.5, 29.0], "elements": "O Si O O Si O O O O O O O Si Si O O Si Si O O Si O O O O O O Si Si O Si Si O Si Si Si O Si O O O Si Si O O O O O Si Si O O Si Si O O O O O O Si O O O O Si O O O O Si O O O O Hf O O Hf O O O O O O O Hf O O O O O O Hf O O O O Hf O O O Hf Hf O O Hf Hf O O O O O O O O Hf O Hf O Hf Hf O Hf O Hf O Hf O Hf Hf O Hf O O Hf O Hf Hf O O Hf O Hf Ti O Tb Tb O O O O Ti O Ti O Ti O O Ti O O O Ti O O O", "tags": "11101010001001110000010010011111101100010101111100010010000101001011001012222211221111222121212211221211112221111112122212222121211121212221121111111111111111111111111", "positions_angstrom": [[2.605, 5.892, 9.736], [0.826, 5.821, 15.584], [0.787, 4.623, 16.68], [10.174, 3.996, 5.207], [7.282, 2.726, 12.98], [6.128, 1.006, 5.685], [5.452, 1.41, 9.984], [4.032, 7.667, 8.309], [0.287, 7.834, 7.523], [8.171, 8.088, 7.873], [2.477, 1.344, 14.369], [9.475, 1.37, 5.599], [5.433, 10.312, 6.58], [3.136, 4.395, 9.494], [9.9, 8.562, 9.887], [8.94, 10.301, 11.541], [9.619, 8.668, 8.273], [2.504, 10.096, 6.841], [2.319, 4.42, 5.586], [2.261, 8.677, 6.039], [0.765, 8.012, 5.979], [7.104, 7.002, 9.995], [1.303, 0.606, 6.468], [10.314, 9.224, 5.368], [6.499, 7.875, 12.473], [5.412, 8.695, 6.262], [7.575, 3.194, 5.509], [3.518, 5.025, 14.357], [2.416, 9.319, 11.979], [4.417, 4.02, 10.4], [6.138, 6.859, 11.279], [8.91, 1.209, 10.772], [10.201, 4.22, 9.792], [4.936, 7.294, 7.004], [4.948, 4.235, 11.932], [0.592, 3.188, 10.631], [6.409, 2.52, 7.812], [6.594, 1.3, 8.873], [6.242, 6.45, 7.452], [10.453, 1.701, 10.501], [8.523, 5.543, 8.431], [9.878, 8.97, 11.48], [10.264, 0.127, 6.252], [8.108, 1.139, 9.38], [2.09, 3.142, 9.885], [3.184, 8.9, 13.372], [6.116, 5.353, 11.855], [4.666, 7.134, 10.766], [9.132, 2.937, 5.916], [0.816, 5.0, 5.84], [6.099, 10.469, 8.062], [2.522, 8.322, 10.672], [6.217, 2.586, 6.186], [9.75, 4.507, 8.305], [2.285, 5.973, 14.84], [9.269, 3.171, 7.52], [0.504, 5.069, 7.438], [4.152, 6.164, 6.128], [0.719, 6.55, 5.275], [0.792, 9.352, 12.177], [3.755, 4.588, 6.359], [3.592, 4.555, 12.787], [2.544, 9.824, 8.433], [3.454, 4.271, 7.922], [7.498, 6.685, 14.962], [7.463, 6.754, 8.444], [5.728, 2.986, 12.6], [8.135, 2.269, 11.679], [3.888, 0.28, 6.439], [4.923, 3.544, 5.86], [3.413, 7.32, 9.798], [9.679, 10.195, 7.715], [1.576, 1.656, 16.697], [2.746, 2.412, 21.773], [0.02, 2.404, 21.967], [4.15, 7.654, 22.263], [2.778, 0.656, 23.724], [8.029, 0.656, 23.724], [10.347, 4.364, 18.392], [0.829, 6.253, 19.068], [0.014, 5.901, 21.972], [8.024, 4.155, 23.738], [1.543, 3.846, 19.404], [6.656, 0.869, 19.531], [2.925, 0.264, 11.53], [6.44, 7.631, 19.973], [9.396, 4.151, 22.263], [2.774, 4.153, 23.733], [0.339, 0.649, 23.782], [3.79, 5.826, 18.109], [2.737, 5.898, 21.776], [9.119, 4.245, 20.182], [7.987, 5.899, 21.777], [7.666, 5.98, 19.626], [7.996, 2.415, 21.777], [0.02, 9.399, 21.964], [6.293, 6.23, 17.909], [3.557, 7.648, 20.028], [1.487, 2.404, 23.355], [8.026, 7.652, 23.728], [8.906, 9.263, 18.054], [5.585, 7.659, 23.793], [4.959, 7.727, 18.389], [3.46, 9.185, 15.309], [6.841, 1.132, 16.874], [8.953, 5.864, 18.073], [4.15, 4.155, 22.262], [6.738, 2.407, 23.36], [5.266, 9.403, 21.971], [6.708, 4.002, 19.315], [9.126, 0.601, 20.113], [4.349, 0.429, 15.992], [9.024, 7.623, 20.074], [3.996, 4.141, 20.132], [4.738, 7.782, 16.273], [0.335, 7.652, 23.788], [5.185, 4.313, 18.044], [5.59, 0.655, 23.785], [9.402, 7.65, 22.26], [5.582, 4.155, 23.791], [7.678, 9.38, 19.635], [4.155, 0.657, 22.259], [2.774, 7.652, 23.73], [6.734, 5.904, 23.363], [5.271, 2.408, 21.97], [8.005, 2.387, 19.682], [5.263, 5.907, 21.976], [2.557, 9.61, 19.68], [2.744, 9.402, 21.774], [2.589, 5.708, 19.693], [10.132, 7.627, 18.1], [10.323, 5.381, 14.401], [1.486, 9.399, 23.355], [0.964, 9.004, 18.726], [7.996, 9.402, 21.775], [2.895, 2.368, 19.664], [0.332, 4.151, 23.789], [9.406, 0.651, 22.257], [6.736, 9.404, 23.357], [1.546, 0.912, 19.527], [9.392, 2.558, 18.221], [1.482, 5.899, 23.359], [4.032, 0.647, 20.097], [5.289, 0.508, 17.992], [0.829, 0.866, 15.176], [4.157, 2.43, 17.96], [10.364, 0.495, 18.153], [3.394, 0.933, 9.679], [1.621, 9.672, 15.66], [9.22, 7.901, 12.508], [8.155, 3.997, 13.465], [6.264, 9.264, 18.128], [3.223, 1.992, 15.809], [10.43, 2.306, 14.327], [6.004, 6.198, 15.814], [4.85, 5.922, 14.461], [7.84, 0.556, 15.493], [3.738, 9.483, 18.086], [7.343, 1.608, 14.132], [9.974, 3.839, 13.565], [5.939, 4.398, 16.277], [0.36, 7.186, 16.306], [0.601, 3.77, 12.103], [7.819, 7.966, 13.7], [9.626, 0.489, 15.996], [7.585, 9.427, 14.718], [3.513, 3.72, 15.334]]}, "structure_after_r2SCAN": {"cell_angstrom": [10.5, 10.5, 29.0], "elements": "O Si O O Si O O O O O O O Si Si O O Si Si O O Si O O O O O O Si Si O Si Si O Si Si Si O Si O O O Si Si O O O O O Si Si O O Si Si O O O O O O Si O O O O Si O O O O Si O O O O Hf O O Hf O O O O O O O Hf O O O O O O Hf O O O O Hf O O O Hf Hf O O Hf Hf O O O O O O O O Hf O Hf O Hf Hf O Hf O Hf O Hf O Hf Hf O Hf O O Hf O Hf Hf O O Hf O Hf Ti O Tb Tb O O O O Ti O Ti O Ti O O Ti O O O Ti O O O", "tags": "11101010001001110000010010011111101100010101111100010010000101001011001012222211221111222121212211221211112221111112122212222121211121212221121111111111111111111111111", "positions_angstrom": [[2.601, 5.875, 9.747], [0.959, 5.782, 15.488], [0.897, 4.557, 16.551], [10.174, 3.996, 5.207], [7.358, 2.725, 12.894], [6.128, 1.006, 5.685], [5.487, 1.412, 10.01], [4.032, 7.667, 8.309], [0.287, 7.834, 7.523], [8.171, 8.088, 7.873], [2.517, 1.419, 14.202], [9.475, 1.37, 5.599], [5.433, 10.312, 6.58], [3.141, 4.388, 9.483], [9.923, 8.578, 9.881], [8.989, 10.329, 11.542], [9.619, 8.668, 8.273], [2.504, 10.096, 6.841], [2.319, 4.42, 5.586], [2.261, 8.677, 6.039], [0.765, 8.012, 5.979], [7.102, 7.024, 9.987], [1.303, 0.606, 6.468], [10.314, 9.224, 5.368], [6.503, 7.817, 12.473], [5.412, 8.695, 6.262], [7.575, 3.194, 5.509], [3.648, 4.98, 14.322], [2.447, 9.304, 11.949], [4.426, 3.982, 10.365], [6.136, 6.828, 11.256], [8.948, 1.203, 10.708], [10.204, 4.216, 9.794], [4.936, 7.294, 7.004], [4.996, 4.185, 11.878], [0.61, 3.154, 10.576], [6.409, 2.52, 7.812], [6.594, 1.3, 8.873], [6.242, 6.45, 7.452], [10.492, 1.667, 10.398], [8.523, 5.543, 8.431], [9.918, 8.99, 11.461], [10.264, 0.127, 6.252], [8.113, 1.096, 9.346], [2.098, 3.131, 9.836], [3.246, 8.842, 13.315], [6.157, 5.306, 11.78], [4.654, 7.098, 10.774], [9.132, 2.937, 5.916], [0.816, 5.0, 5.84], [6.099, 10.469, 8.062], [2.522, 8.307, 10.651], [6.217, 2.586, 6.186], [9.75, 4.507, 8.305], [2.446, 5.965, 14.808], [9.269, 3.171, 7.52], [0.504, 5.069, 7.438], [4.152, 6.164, 6.128], [0.719, 6.55, 5.275], [0.827, 9.36, 12.18], [3.755, 4.588, 6.359], [3.655, 4.495, 12.764], [2.544, 9.824, 8.433], [3.454, 4.271, 7.922], [7.676, 6.616, 14.905], [7.463, 6.754, 8.444], [5.791, 2.95, 12.551], [8.23, 2.337, 11.582], [3.888, 0.28, 6.439], [4.923, 3.544, 5.86], [3.416, 7.303, 9.787], [9.679, 10.195, 7.715], [1.67, 1.607, 16.562], [2.844, 2.305, 21.654], [0.118, 2.297, 21.849], [4.248, 7.546, 22.144], [2.876, 0.548, 23.605], [8.127, 0.549, 23.605], [10.471, 4.259, 18.257], [0.94, 6.13, 18.979], [0.112, 5.793, 21.853], [8.122, 4.048, 23.62], [1.683, 3.733, 19.239], [6.775, 0.797, 19.358], [2.969, 0.248, 11.521], [6.565, 7.529, 19.86], [9.495, 4.044, 22.144], [2.872, 4.045, 23.614], [0.437, 0.542, 23.664], [3.913, 5.704, 17.988], [2.835, 5.791, 21.657], [9.242, 4.144, 20.063], [8.085, 5.791, 21.659], [7.784, 5.868, 19.505], [8.094, 2.307, 21.658], [0.118, 9.292, 21.845], [6.414, 6.12, 17.814], [3.681, 7.543, 19.91], [1.585, 2.296, 23.236], [8.124, 7.544, 23.61], [9.009, 9.154, 17.943], [5.683, 7.551, 23.674], [5.085, 7.619, 18.276], [3.529, 9.062, 15.244], [6.911, 1.049, 16.71], [9.07, 5.764, 17.958], [4.248, 4.048, 22.144], [6.836, 2.299, 23.241], [5.364, 9.296, 21.852], [6.823, 3.898, 19.191], [9.234, 0.499, 19.996], [4.388, 0.335, 15.847], [9.142, 7.52, 19.969], [4.113, 4.036, 20.025], [4.891, 7.675, 16.183], [0.433, 7.545, 23.669], [5.309, 4.196, 17.897], [5.688, 0.548, 23.666], [9.5, 7.542, 22.141], [5.681, 4.048, 23.673], [7.787, 9.292, 19.514], [4.254, 0.55, 22.14], [2.872, 7.544, 23.611], [6.832, 5.797, 23.244], [5.369, 2.3, 21.851], [8.123, 2.296, 19.56], [5.361, 5.799, 21.858], [2.682, 9.506, 19.549], [2.842, 9.295, 21.656], [2.714, 5.594, 19.566], [10.251, 7.526, 18.028], [10.47, 5.398, 14.275], [1.584, 9.292, 23.236], [1.073, 8.902, 18.64], [8.094, 9.295, 21.657], [3.028, 2.261, 19.543], [0.43, 4.043, 23.67], [9.505, 0.544, 22.139], [6.834, 9.296, 23.238], [1.688, 0.81, 19.375], [9.497, 2.461, 18.098], [1.58, 5.792, 23.24], [4.154, 0.533, 19.982], [5.393, 0.409, 17.832], [0.902, 0.852, 15.042], [4.29, 2.323, 17.851], [10.477, 0.392, 18.013], [3.412, 0.949, 9.661], [1.711, 9.665, 15.521], [9.259, 7.89, 12.454], [8.194, 3.998, 13.44], [6.362, 9.176, 18.035], [3.307, 1.935, 15.659], [10.443, 2.32, 14.319], [6.176, 6.099, 15.724], [5.008, 5.838, 14.379], [7.936, 0.501, 15.343], [3.827, 9.369, 17.93], [7.456, 1.537, 13.972], [10.023, 3.839, 13.504], [6.149, 4.293, 16.174], [0.517, 7.135, 16.244], [0.667, 3.673, 12.07], [7.87, 7.92, 13.638], [9.72, 0.38, 15.854], [7.575, 9.365, 14.662], [3.65, 3.707, 15.339]]}, "notes_on_the_results": {"known_limit": "Where our DFT code holds a lanthanide's 4f shell in the core, it uses pslibrary's PAW files with an added f projector. That projector was set by agreement with VASP, so a repeat in VASP isn't wholly independent. "}, "run_times": ["melt and quench of 2 cells with the learned potential PET-MAD, 64 runs (167 atoms): 2,082 to 5,155 s each on 4 vCPUs (AMD EPYC, Intel Xeon).", "r²SCAN relaxation in our DFT code, 128 runs (167 atoms): 120 to 1,335 s each on 16 vCPUs (AMD EPYC, Intel Xeon).", "HSE06 single point in our DFT code, 4 runs (167 atoms): 457 to 1,070 s each on 16 vCPUs (AMD EPYC, Intel Xeon)."]}